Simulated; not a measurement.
{"formula": "Na3LuCl6", "space_group": "R-3", "property": "effective masses", "method": {"name": "r²SCAN+rVV10 without spin–orbit coupling or phonons, as the bare bands' conductivity masses, averaged over each edge's carriers at 300 K", "program": "The DFT code and BoltzTraP2 26.3.1"}, "notes": ["A carrier's mass is the harmonic mean over directions.", "The distance to the next band is the least at one k-point, among the states within 0.1 eV of the edge.", "Coordinates of k are in the reciprocal axes of the conventional cell.", "The remaining notes are on the crystal's structure and ground state.", "The gap of a halide in r²SCAN+rVV10 is typically 25 to 35% too narrow, by our tests."], "caution": "Some of these results are doubtful; see the notes after them.", "structure": {"cell": {"a": 6.921, "c": 18.276}, "sites": [["Na", "3a", 0, 0, 0], ["Na", "6c", 0, 0, 0.3019], ["Lu", "3b", 0, 0, 0.5], ["Cl", "18f", 0.0236, 0.3098, 0.5846]], "relaxed_in": "r²SCAN+rVV10", "starting_structure": "a calculated one from the Open Quantum Materials Database"}, "values": {"electron_mass_mₑ": 4.1, "electron_masses_by_direction_mₑ": {"in the ab plane": 3.7, "along c": 5.2}, "electron_density_of_states_mass_mₑ": 6.4, "effective_density_of_conduction_states_at_300_K_per_cm3": 4.1e+20, "conduction_bottom_at": "Γ", "distance_to_the_next_conduction_band_eV": 0.02, "hole_mass_mₑ": 4.1, "hole_masses_by_direction_mₑ": {"in the ab plane": 5.2, "along c": 2.8}, "hole_density_of_states_mass_mₑ": 3.9, "effective_density_of_valence_states_at_300_K_per_cm3": 1.9e+20, "valence_top_at": "Γ", "distance_to_the_next_valence_band_eV": 0.0}, "ground_state": {"method": "r²SCAN+rVV10", "program": "dft", "energy_above_hull_meV_per_atom": 12, "magnetic_order": "none"}, "notes_on_the_results": {"notes": ["With spin–orbit coupling the conduction bottom is at the zone-boundary point k = (0.5, 0, 0.5), so the electrons' masses may differ from these.", "The remaining notes are on the crystal's structure and ground state.", "The crystal lies 12 meV per atom above another structure of this formula, one built by analogy with a form of Na₃GdBr₆, in space group R3."], "on_the_method": {"known_error": "We have no test on bands as narrow as its electrons' and holes', whose masses depend strongly on the functional, and whose real carriers often hop as small polarons."}}, "run_times": {"this_property": ["r²SCAN+rVV10 single point with band energies, 2 runs (10 atoms, 50 k-points): 7 s (bands at 47 k-points) and 8 s (bands at 40 k-points) on 4 vCPUs (AMD EPYC).", "r²SCAN+rVV10 single point with band energies, 4 runs (10 atoms, 50 k-points): from 9 s (bands at 256 k-points) to 17 s (bands at 285 k-points) on 16 vCPUs, summing to 44 s.", "BoltzTraP2, band interpolation and Boltzmann transport (10 atoms, 11 bands, 592 irreducible k-points): 25 s on 4 vCPUs (Intel Xeon).", "Together these used 14 vCPU-minutes."]}}